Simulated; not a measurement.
{"formula": "InGaO3", "space_group": "R-3", "property": "core-level binding energy in X-ray photoemission", "of": {"line": "Ga 2p3/2"}, "method": {"name": "HSE06 without the valence electrons' spin–orbit coupling, with a core electron taken out of one atom in a supercell of 80 atoms, and the valence electrons relaxed (ΔSCF)", "program": "dft", "known_error": "In our tests without moments, this calculation in HSE06 put 15 measured lines of elements past Ti too low by 0.4 to 2.8 eV, so only differences between one element's crystals should be set against measurements."}, "notes": ["The hole leaves the supercell charged. The DFT code adds 0.50 eV for its periodic images, with the electrons' permittivity of 4.2 to 4.3 that it gives in r²SCAN.", "Counted from the valence band's top, an energy tells as much of that top as of the atom's charge, and a spectrum that is counted from the Fermi level would lie higher.", "The energies are the calculation's own, with no measured line to set their scale. In the supercell, the DFT code's search for a lower state of the electrons was off. Satellites, vibrations and surfaces are left out.", "The remaining notes are on the crystal's structure and ground state.", "The gap of an oxide of Zn, Cd, In or tetravalent Sn in r²SCAN is often half the real one."], "structure": {"cell": {"a": 5.226, "c": 14.113}, "sites": [["In", "6c", 0, 0, 0.1382], ["Ga", "6c", 0, 0, 0.3504], ["O", "18f", 0.0223, 0.3797, 0.9216]], "relaxed_in": "r²SCAN", "starting_structure": "a calculated one from the Alexandria database"}, "values": {"binding_energy_from_the_valence_band_top_eV": 1111.55, "counted_from": "the valence band's top"}, "ground_state": {"method": "r²SCAN", "program": "dft", "energy_above_hull_meV_per_atom": 44, "magnetic_order": "none"}, "notes_on_the_results": {"notes": ["The same calculation in plain r²SCAN gives 1117.71 eV. Part of that difference is the core's own, and alike in all of the element's crystals.", "The remaining notes are on the crystal's structure and ground state.", "The crystal lies 44 meV per atom above another structure of this formula, a measured one (COD 4031807) in space group P6_3/mmc."]}, "run_times": {"this_property": ["HSE06 single point (10 atoms, 72 k-points): 11 s on 16 vCPUs (AMD EPYC).", "r²SCAN DFPT permittivity and Born charges with their ground state (10 atoms, 196 k-points, further k-points of its own for the field's response): 18 s on 16 vCPUs (AMD EPYC).", "pydefect, image-charge correction: 3 s on 4 vCPUs (AMD EPYC).", "HSE06 ΔSCF core-level binding energy from a ground state and a spin-polarised core-hole run (80 atoms, 9 k-points): 39 min on 16 vCPUs (AMD EPYC).", "r²SCAN single point (10 atoms, 72 k-points): 7 s on 4 vCPUs (AMD EPYC).", "r²SCAN ΔSCF core-level binding energy from a ground state and a spin-polarised core-hole run (80 atoms, 9 k-points): 92 s on 16 vCPUs (AMD EPYC).", "Together these used 11 vCPU-hours."]}}